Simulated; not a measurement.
{"title": "Diffusion of Li through β-W, by vacancies", "series": ["Guests in β-W, on the host's site", "Li in elemental metals, on the host's site"], "method": "Plane-wave PAW DFT in our DFT code, in a neutral periodic cell of the ideal crystal, of fixed size, at 0 K, with no zero-point energy or spin–orbit coupling. The learned potential PET-OMat-S 1.0 proposed starting structures, and gives none of the values. r²SCAN relaxed them with quicker settings: a 2×2×2 k-mesh, a smearing of 0.2 eV, coarser grids, larger cores for a host's late metals, and plane waves that fade out around 390 eV. r²SCAN's energies are single points at those structures, on a 5×5×5 mesh (interpolated from a coarser one) with that cutoff at 390 eV and a search for lower electronic and magnetic states, and are extrapolated from a smearing of 0.1 eV to none. PBEsol, RPBE and optB86b-vdW gave single points on the coarse mesh, with spin only where r²SCAN has moments and with those structures stretched to each one's own lattice, and take r²SCAN's correction for the mesh.", "search": "The potential found 18 forms and tried 74 paths between them. r²SCAN then made 23 relaxations, screened the saddles that could matter by single points, and made 8 climbing-image elastic bands, from bent starts. No saddle's vibrations were calculated. The search allows one vacancy, within 5.1 Å of the guest, and at most one host atom on a wrong site, so it leaves out clusters of vacancies. This is diffusion through the perfect lattice, while in a real film grain boundaries are often much faster.", "definitions": "The migration barrier is the highest saddle of the lowest path found on which the guest can travel without end, over the defect's lowest form. The pair has to travel as a whole, so the vacancy must also get round the guest, or leave it and come back. A binding energy is positive where the two attract. The activation energies are the highest saddle over the lone guest on its site, with and without the cost of making the vacancy, and hold at low temperature while few guests are paired. But where a vacancy costs less than the binding energy, most guests on these sites are paired in equilibrium, so the one with equilibrium vacancies counts from the pair, and equals the migration barrier. Clusters aren't allowed for. A guest that prefers another sort of site has to pay that difference too. A removed host atom joins the host. A relaxation volume is by how much the defect would swell a free crystal, and directions are on the conventional cell's three axes.", "known_errors": "Against measurements, the main method's activation energies were 7% off on average (0.23 eV, and at worst 32% too low, for Pt in Pt) for self-diffusion in 9 metals, and 6% off on average (0.22 eV, and at worst 17% too high, for Al in Zr) for 14 solutes in Ni, W, Ti and Zr. Differences between guests in one host were off by 0.28 eV, which is 74% of their mean size, and 10 of the 11 over 0.3 eV had the right sign. That misses our mark for the differences. The barrier wasn't checked apart from the other terms. In tests, a final mesh 1.6 times as dense moved 9 barriers by 0.01 eV on average (0.4% of their size, and 0.03 eV at most), and 21 vacancies' formation energies by 0.03 eV on average (1.4% of their size, and 0.13 eV at most). Cells of twice the size moved 14 barriers by 0.09 eV on average (3.0% of their size, and 0.39 eV at most), and 12 vacancies' formation energies by 0.07 eV on average (2.3% of their size, and 0.29 eV at most). VASP in our DFT code's place moved 7 barriers by 0.01 eV on average (0.3% of their size, and 0.02 eV at most), and 4 vacancies' formation energies by 0.01 eV on average (0.3% of their size, and 0.02 eV at most). The search can miss a lower path or form. Of 53 routes that a test searched again, twice as hard and with other potentials, 4 ended with a saddle or a resting form over 0.1 eV lower, and 2 with one that much higher, by up to 23% of the barrier. Binding energies are less sure in proportion. The denser mesh moved 7 of them by 0.03 eV on average (9% of their size, and 0.06 eV at most), and the larger cells moved 10 by 0.04 eV (10%, and 0.14 eV at most).", "host": {"name": "β-W", "structure": "A15 (the β phase)", "space_group": "Pm-3n (223)", "r²SCAN lattice constants, Å": [5.054, 5.054, 5.054], "r²SCAN bulk modulus, GPa": 314, "supercell": "128 sites, at least 14.29 Å from their images"}, "values": {"migration barrier, eV": {"r²SCAN": 2.64, "PBEsol": 2.48, "RPBE": 2.48, "optB86b-vdW": 2.39}, "vacancy's formation energy, eV": {"r²SCAN": 3.76, "PBEsol": 3.75, "RPBE": 3.47, "optB86b-vdW": 3.61}, "activation energy with equilibrium vacancies, eV": {"r²SCAN": 6.22, "PBEsol": 6.04, "RPBE": 5.76, "optB86b-vdW": 5.85}, "binding energy of the lowest pair, eV": {"r²SCAN": 0.19, "PBEsol": 0.19, "RPBE": 0.18, "optB86b-vdW": 0.15}, "activation energy at a fixed concentration of vacancies, eV": {"r²SCAN": 2.45, "PBEsol": 2.28, "RPBE": 2.3, "optB86b-vdW": 2.24}, "the path's highest hop that moves the guest": {"in which": "the guest moves 3.25 Å", "its top over the lowest pair, eV": {"r²SCAN": 2.07, "PBEsol": 2.06, "RPBE": 1.98, "optB86b-vdW": 1.98}}, "directions": "That barrier is for travel along [0 1 0] or any equivalent. A vacancy that goes further than 5.1 Å from the guest wasn't tried, and might open more directions at that barrier.", "migration barrier in all three dimensions (an upper bound), eV": {"r²SCAN": 2.68, "PBEsol": 2.5, "RPBE": 2.51, "optB86b-vdW": 2.42}, "agreement": "r²SCAN, PBEsol, RPBE and optB86b-vdW put the migration barrier from 2.39 to 2.64 eV, a spread of 9% of r²SCAN's value."}, "rates": {"about": "Each is log₁₀ of a rate in s⁻¹, as ν exp(−E/kT) with that functional's energy. ν is 2.8 THz, the frequency in a sine-shaped well of the limiting hop's r²SCAN height, length and mass. That leaves out the entropy and the number of equivalent hops, which can add two or more decades, and an error of 0.1 eV is 0.75 decades at 400 °C.", "one pair's passages over the highest saddle": {"100 °C": {"r²SCAN": -23.2, "PBEsol": -21.0, "RPBE": -21.0, "optB86b-vdW": -19.8}, "400 °C": {"r²SCAN": -7.3, "PBEsol": -6.1, "RPBE": -6.1, "optB86b-vdW": -5.4}, "800 °C": {"r²SCAN": 0.0, "PBEsol": 0.8, "RPBE": 0.8, "optB86b-vdW": 1.2}}, "one guest atom's, with equilibrium vacancies": {"100 °C": {"r²SCAN": -71.5, "PBEsol": -69.1, "RPBE": -65.4, "optB86b-vdW": -66.6}, "400 °C": {"r²SCAN": -34.1, "PBEsol": -32.7, "RPBE": -30.7, "optB86b-vdW": -31.3}, "800 °C": {"r²SCAN": -16.7, "PBEsol": -15.9, "RPBE": -14.6, "optB86b-vdW": -15.0}}}, "the lowest form, in r²SCAN": {"form": "The guest is on a site of W, 0.24 Å from its centre. Empty site: W (2.3 Å from the guest).", "guest's nearest atoms' distances, Å": {"W": [2.69, 2.73, 2.73, 2.89, 2.89, 3.05, 3.05, 3.05, 3.05, 3.17, 3.17, 3.17, 3.17]}, "guest's Bader charge, e": 0.84, "guest's Bader volume, Å³": 3.2, "guest's moment, μB": 0.0, "relaxation volume, Å³": -7.4, "atoms around the guest (x y z from it, Å)": "W 2.69 0.00 0.00; W -1.06 0.00 -2.51; W -1.06 0.00 2.51; W 1.47 -2.49 0.00; W 1.47 2.49 0.00; W -1.02 -2.57 -1.28; W -1.02 -2.57 1.28; W -1.02 2.57 -1.28; W -1.02 2.57 1.28; W 1.48 -1.26 -2.50; W 1.48 1.26 -2.50; W 1.48 -1.26 2.50; W 1.48 1.26 2.50"}, "the highest saddle, in r²SCAN": {"on a hop in which": "an atom of W moves 2.71 Å", "that atom's nearest atoms' distances, Å": {"W": [2.5, 2.6, 2.73, 2.75, 2.95, 3.12, 3.21], "Li": [2.62]}, "guest's nearest atoms' distances, Å": {"W": [2.49, 2.57, 2.62, 2.66, 2.69, 2.88, 2.9, 2.92, 3.0, 3.0, 3.05, 3.09]}, "guest's Bader charge, e": 0.82, "guest's Bader volume, Å³": 2.8, "guest's moment, μB": 0.0, "relaxation volume, Å³": -9.7, "atoms around the guest (x y z from it, Å)": "W 2.48 0.16 -0.16; W -2.57 0.04 -0.06; W -1.25 1.45 -1.79; W 1.24 -2.35 -0.15; W -1.27 0.16 2.37; W 1.17 2.63 -0.21; W 1.25 -1.12 2.37; W -1.27 -2.37 1.13; W 1.23 1.42 2.33; W -1.28 -2.32 -1.41; W -1.29 2.60 0.92; W 1.18 -1.09 -2.64; W 1.33 1.42 -2.70"}, "path": {"about": "Energies here are r²SCAN's with the quicker settings, over form A, which is the lowest with the final ones. These hops can be repeated without end, and each round advances the guest by 2.53 Å along [0 1 0] on average.", "forms": {"A": {"energy, eV": 0.0, "form": "The guest is on a site of W, 0.24 Å from its centre. Empty site: W (2.3 Å from the guest)."}, "B": {"energy, eV": 0.64, "form": "The guest is on a site of W, 0.07 Å from its centre. Empty site: W (2.8 Å from the guest)."}, "C": {"energy, eV": 0.41, "form": "The guest is on a site of W, 0.09 Å from its centre. Empty site: W (3.2 Å from the guest)."}}, "hops": [{"from": "A", "to": "B", "in which": "an atom of W moves 2.76 Å", "top, eV": 2.58}, {"from": "B", "to": "C", "in which": "an atom of W moves 2.71 Å", "top, eV": 2.67}, {"from": "C", "to": "C", "in which": "the guest moves 3.25 Å", "top, eV": 2.1}, {"from": "C", "to": "B", "in which": "an atom of W moves 2.71 Å", "top, eV": 2.67}, {"from": "B", "to": "A", "in which": "an atom of W moves 2.76 Å", "top, eV": 2.58}]}, "run_times": ["r²SCAN relaxation of the perfect supercell, in our DFT code (128 atoms): 149 s on 16 vCPUs (AMD EPYC).", "r²SCAN single points at the full cutoff, on the fine mesh with a search for lower electronic states, and on the coarse mesh, in our DFT code, 2 runs (127 to 128 atoms): 1,585 to 1,845 s each on 16 vCPUs (AMD EPYC).", "single points in PBEsol, RPBE, optB86b-vdW, in our DFT code, 2 runs (127 to 128 atoms): 244 to 515 s each on 8 vCPUs (AMD EPYC, Intel Xeon).", "relaxations of a reference crystal or molecule in each functional, in our DFT code, 6 runs (1 to 8 atoms): 4 to 27 s each on 8 vCPUs (AMD EPYC, Intel Xeon).", "a search for forms and paths with the learned potential PET-OMat-S 1.0, which only proposes structures (127 atoms): 437 s on 8 vCPUs (Intel Xeon).", "a stretch of the search for the lowest path, which is many r²SCAN relaxations and elastic bands, in our DFT code (127 atoms): 292 s on one H100.", "r²SCAN single points at the full cutoff, on the fine mesh with a search for lower electronic states, and on the coarse mesh, in our DFT code, 6 runs (127 to 128 atoms): 40 to 48 s each on one H100.", "single points in PBEsol, RPBE, optB86b-vdW, in our DFT code, 2 runs (127 to 128 atoms): 17 to 40 s each on one H100.", "a search for single sites' forms with the learned potential PET-OMat-S 1.0, which only proposes structures, 2 runs (127 to 128 atoms): 101 to 519 s each on 4 vCPUs (AMD EPYC).", "r²SCAN relaxations of one site, in our DFT code, 2 runs (127 to 128 atoms): 517 to 580 s each on 8 vCPUs (AMD EPYC 9755, Intel Xeon)."]}